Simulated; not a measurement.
{"step": "ZrI3* → ZrI2* + I*", "face": "ZrSi₂(021)", "about": "Part of a network of reactions for the thermal atomic layer deposition of ZrSi2 on itself. The slab was cut from the crystal at rev-vdW-DF2's lattice (a = 3.698, b = 14.789, c = 3.674 Å), and is 8.9 Å thick, with its lowest 56% of atoms held and Si outermost. In rev-vdW-DF2 it had the lowest surface energy, by only 2.8%, of 36 endings of 9 low-index faces that aren't polar, each in its smallest cell, at chemical potentials midway between those of the film's equilibria with its two neighbouring solids. In rev-vdW-DF2's tests of this slab with Cl, CO and an adatom, a finer k-mesh than the energies' moved an energy of adsorption by up to 0.02 eV (1.3%), a wider cell (where the site was the same) by 0.03 eV (2.3%), and more held layers by 0.10 eV (7.1%), where the percentages are of those energies' mean size. By rev-vdW-DF2's static energies this ending would take up more Si even at the film's Si-poor limit, so a lone fragment here binds to a face that would probably be partly covered.", "method": "Plane-wave PAW DFT in our DFT code. rev-vdW-DF2 made the structures and vibrations, from starts that learned potentials proposed, and r²SCAN+rVV10, optB88-vdW and RPBE are single points on those structures. optB88-vdW is close kin to rev-vdW-DF2, so their agreement shows little, and RPBE has no dispersion, so it binds large fragments too weakly. A star marks what is adsorbed. Each fragment is alone in its cell on a clean face, where a film that grows is crowded and rough. Energies are electronic, with no zero-point energy unless they say so. The slab is Zr18Si36, with its lowest 30 atoms held, in a cell of 0.92 nm² by 25 Å, with a dipole correction. Its k-mesh is 2×2 shifted for structures and 3×3 for energies, which are extrapolated from a Gaussian smearing of 0.2 eV. Each energy had a search for lower electronic states. rev-vdW-DF2's also tested for a magnet, and the other methods have spin only where it found one. Wavenumbers are with the slab held still, so by the reduced mass the stretch of a bond to one of its atoms is too low, by up to about half where that atom is much the lighter. Reactants and products are each at their lowest found, and apart, from runs that aren't among those timed here. Atoms count as bonded within 1.22 times the sum of their covalent radii plus 0.1 Å, and hollows of different stacking aren't told apart.", "search": "The learned potential PET-MAD began 18 scans and 40 guesses with the bonds half made, and refined the lowest, which it also tried at 24 other places. Another learned potential climbed from 32 copies of the lowest tops. DFT tried 4 of the lowest paths, and a lower one may exist. Moves between sites and conformers are taken to be faster than the step. One calculator jumped between all these structures, which is the likely cause of any warning on its trajectory's energy.", "known_errors": ["Against 15 barriers of small molecules on Ru, Rh, Ir and NiAl, derived from measurements (three are those of functionals that match molecular beams, one of them RPBE), the mean absolute error was 0.41 eV (46% of the mean size) in rev-vdW-DF2, 0.50 (55%) in r²SCAN+rVV10, 0.35 (39%) in optB88-vdW and 0.16 (18%) in RPBE. On average rev-vdW-DF2 put the 7 from the gas 0.56 eV (77%) too low, the 5 splittings on the surface 0.29 eV (31%) too low and the 3 recombinations 0.28 eV (22%) too high. In rev-vdW-DF2, 29 differences between them of over 0.2 eV (0.87 on average) were 58% off, and 86% had the right sign. So rev-vdW-DF2 missed our pass mark (0.2 eV and 25%, with differences under 50% off and 85% right in sign). RPBE met it. Trends between faces are barely tested. No measured case had a halogen, a precursor or a large ligand, or was on Mo or a silicide.", "In all 26 whole reactions that were checked against tabulated enthalpies (of metal halides, carbonyls and RuO₄), all four methods put the way from the gaseous precursor to the film too far uphill, by a mean 1.6 to 1.9 eV a molecule (47% to 57% of the mean size). Their spread doesn't show this error, and how it's shared among the steps is unknown.", "A random 162 steps were searched again on PET-MAD alone, about three times as hard and from another seed. In rev-vdW-DF2 its top was over 0.1 eV lower (about 14% of a typical barrier) in 24, and that much higher in 11. Only 10 of the lower ones were converged saddles that lead to the products, and those were at most 0.5 eV lower.", "As a test of the program alone, VASP made r²SCAN+rVV10 single points on the same structures for 1099 steps of smaller fragments without spin. Its barriers differed from our DFT code's by a mean 0.004 eV (0.6% of their mean size), and by at most 0.03."], "outcome": "The top is a saddle that was converged on DFT's forces, with a negative curvature along its mode. DFT relaxations from its two sides gave the structures before and after it. Those could stop at 0.05 eV/Å, so either may be a shelf and no true minimum.", "top_above_the_reactants_eV": {"rev-vdW-DF2": 0.43, "r²SCAN+rVV10": 0.5, "optB88-vdW": 0.46, "RPBE": 0.46, "range": "0.07 eV, 15% of their mean size (0.07 eV without RPBE)"}, "reaction_energy_eV": {"rev-vdW-DF2": -0.17, "r²SCAN+rVV10": -0.26, "optB88-vdW": -0.13, "RPBE": -0.24, "range": "0.13 eV, 65% of their mean size (0.13 eV without RPBE)", "signs": "agree"}, "rates": {"about": "By transition-state theory, at kT/h over the highest in free energy of the top and the two sides, with no tunnelling, diffusion or count of equivalent paths. Where two fragments meet, a constant is per site, and is to be multiplied by both coverages. The adsorbate's atoms vibrate harmonically on a rigid slab, with imaginary modes and those under 50 cm⁻¹ raised to that, which understates the entropy of what is loosely bound.", "°C": [200, 300, 400], "forward": {"rev-vdW-DF2_zero_point_change_to_the_top_eV": -0.01, "rev-vdW-DF2_prefactor_over_the_top_at_300_°C_per_s": "2.4e+12", "log10_rate_constant_per_s": {"rev-vdW-DF2": [7.9, 8.7, 9.2], "r²SCAN+rVV10": [7.1, 8.0, 8.7], "optB88-vdW": [7.6, 8.4, 9.0], "RPBE": [7.6, 8.4, 9.0], "range": [0.8, 0.7, 0.5], "range_without_RPBE": [0.8, 0.7, 0.5]}}, "backward": {"rev-vdW-DF2_zero_point_change_to_the_top_eV": -0.01, "rev-vdW-DF2_prefactor_over_the_top_at_300_°C_per_s": "3.3e+12", "log10_rate_constant_per_s": {"rev-vdW-DF2": [6.2, 7.3, 8.1], "r²SCAN+rVV10": [4.5, 5.9, 6.9], "optB88-vdW": [6.3, 7.4, 8.2], "RPBE": [5.1, 6.4, 7.3], "range": [1.8, 1.5, 1.3], "range_without_RPBE": [1.8, 1.5, 1.3]}}}, "in_rev-vdW-DF2": {"apart": {"ZrI3*": "Zr to 3 Si and 3 Zr; I to 1 Zr (×3)", "ZrI2*": "Zr to 3 Si and 3 Zr; I to 1 Zr (×2)", "I*": "I to 1 Si and 1 Zr"}, "along_the_path": {"before": {"eV_against_the_top_on_the_structures_mesh": -0.41, "parting_Zr1–I3_Å": 2.88, "bonded": "Zr to 3 Si and 3 Zr; I to 1 Zr (×3)"}, "top": {"eV_against_the_top_on_the_structures_mesh": 0.0, "parting_Zr1–I3_Å": 3.53, "bonded": "Zr to 3 Si and 3 Zr; I to 1 Zr (×2); I to 1 Si and 2 Zr"}, "after": {"eV_against_the_top_on_the_structures_mesh": -0.23, "parting_Zr1–I3_Å": 4.14, "bonded": "Zr to 3 Si and 3 Zr; I to 1 Si and 2 Zr; I to 1 Zr"}}, "at_the_top": {"bonds_to_the_slab_Å": {"Zr1–Si(s)": [2.58, 2.62, 2.84], "Zr1–Zr(s)": [3.26, 3.29, 3.52], "I2–Zr(s)": [3.45], "I3–Si(s)": [3.01], "I3–Zr(s)": [3.05, 3.58], "I4–Zr(s)": [3.32]}, "own_bonds_Å": {"Zr1–I2": 2.82, "Zr1–I3": 3.53, "Zr1–I4": 2.82}, "bader_charge_e": -0.02, "bader_charges_e": {"Zr1": 1.41, "I2": -0.52, "I3": -0.46, "I4": -0.46}, "work_function_eV": {"clean": 4.95, "with_it": 4.9}, "d_band_centre_of_the_bonded_atoms_when_clean_eV": 1.3, "largest_move_of_a_slab_atom_Å": 0.25, "wavenumbers_cm-1": "52i 30 41 42 48 56 66 88 97 159 172 208", "structure_Å": "Zr1 0.00 0.00 0.87; I2 -0.57 2.30 2.40; I3 -2.92 -1.83 1.66; I4 2.06 -1.47 2.11; Si(s) 0.06 -0.02 -1.97; Zr(s) 2.36 -1.60 -1.19; Zr(s) -2.59 -0.54 -1.09; Zr(s) -0.50 2.60 -1.03; Si(s) -0.32 -2.18 -0.54; Si(s) 1.89 1.17 -0.44; Zr(s) -4.60 -3.54 -1.00; Si(s) -5.24 -0.88 0.00"}}, "run_times": ["a search for a fragment's poses with the learned potential PET-MAD (58 atoms): 236 s on 16 vCPUs (AMD EPYC).", "a search for a step's saddles with the learned potential PET-MAD (58 atoms): 773 s on 16 vCPUs (Intel Xeon).", "rev-vdW-DF2 search for a saddle and its ends in our DFT code, with the learned potential PET-MAD choosing the steps, 2 runs (58 atoms): 637 to 1,400 s each on 16 vCPUs (Intel Xeon).", "rev-vdW-DF2 relaxation of a slab in our DFT code (54 atoms): 18 s on 16 vCPUs (AMD EPYC).", "rev-vdW-DF2 single point on a slab in our DFT code, with a search for lower electronic states, 3 runs (54 to 58 atoms): 11 to 385 s each on 16 vCPUs (AMD EPYC, Intel Xeon).", "r²SCAN+rVV10 single point on a slab in our DFT code, with a search for lower electronic states, 2 runs (54 to 58 atoms): 85 to 105 s each on 16 vCPUs (AMD EPYC, Intel Xeon).", "optB88-vdW single point on a slab in our DFT code, with a search for lower electronic states, 2 runs (54 to 58 atoms): 20 to 50 s each on 16 vCPUs (AMD EPYC, Intel Xeon).", "RPBE single point on a slab in our DFT code, with a search for lower electronic states, 2 runs (54 to 58 atoms): 16 to 49 s each on 16 vCPUs (AMD EPYC, Intel Xeon).", "searches for saddles and their ends with a learned potential, and not DFT (58 atoms): 21 s on one shared H100.", "rev-vdW-DF2 force constants of an adsorbate by finite differences in our DFT code (58 atoms): 462 s on 16 vCPUs (Intel Xeon)."]}